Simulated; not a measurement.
{"formula": "Mg2CrTa2O8", "space_group": "P-1", "property": "band gap and magnetic moments under pressure", "method": {"name": "r²SCAN+U (U = 1 eV on Cr), from cells of slightly less and more volume with the shape and atoms relaxed, at 0 K", "program": "dft", "known_error": "In our tests of r²SCAN on nine mostly stiff crystals without moments, the gap's dE/d ln V was on average 1.0 eV from the measured one and its dE/dP 7 meV per GPa, though a soft crystal's error per GPa can be many times that, and those tests say nothing of a magnet's slopes."}, "notes": ["The slopes leave out spin–orbit coupling, which can change them.", "The remaining notes are on the crystal's structure and ground state.", "In our tests on oxides, the gap in r²SCAN with a U missed measured ones by 0.5 eV on average, and was about as often too wide as too narrow.", "r²SCAN+U can choose the wrong magnetic order, or give one to a crystal that really has none."], "caution": "The crystal's structure or ground state is in some doubt; see the notes after the results.", "values": {"gap_slope_with_pressure_meV_per_GPa": -82.4, "gap_slope_with_log_volume_eV": 9.68, "least_direct_gap_slope_with_log_volume_eV": 9.56, "log_moment_slope_with_log_volume": 0.22, "hydrostatic_bulk_modulus_GPa": 117}, "structure": {"cell": {"a": 5.139, "b": 6.006, "c": 9.937, "alpha": 104.87, "beta": 90.91, "gamma": 91.08}, "sites": [["Mg", "2i", 0.2444, 0.3703, 0.4575], ["Mg", "2i", 0.2527, 0.9142, 0.5452], ["Cr", "2i", 0.2512, 0.1453, 0.9976], ["Ta", "2i", 0.2401, 0.7943, 0.2372], ["Ta", "2i", 0.2644, 0.5321, 0.7645], ["O", "2i", 0.0476, 0.2013, 0.6226], ["O", "2i", 0.0648, 0.4916, 0.1487], ["O", "2i", 0.0858, 0.9503, 0.1194], ["O", "2i", 0.1234, 0.6553, 0.6166], ["O", "2i", 0.379, 0.0535, 0.3841], ["O", "2i", 0.429, 0.782, 0.8795], ["O", "2i", 0.4262, 0.2915, 0.8518], ["O", "2i", 0.4494, 0.5915, 0.3738]], "relaxed_in": "r²SCAN+U (U = 1 eV on Cr)", "starting_structure": "a calculated one from the Materials Project"}, "ground_state": {"method": "r²SCAN+U", "program": "dft", "energy_above_hull_meV_per_atom": 63, "band_gap_eV": 1.51, "band_gap_with_spin_orbit_eV": 1.5, "magnetic_order": "antiferromagnetic"}, "notes_on_the_results": {"notes": ["With 2% less and more volume (steps of 0.02 in ln V), and the shape and atoms relaxed, in the same magnetic order, the pressure changes by +2.52 and −2.18 GPa, which is a bulk modulus of 117 GPa. Each 1% of volume changes a by 0.21%, b by 0.34% and c by 0.32%, and the angles too.", "The r²SCAN+U gap changes by −196 meV when squeezed and by +191 meV when stretched, so dE/d ln V is 9.68 eV and dE/dP is −82.4 meV per GPa.", "The least direct gap changes by −192 meV when squeezed and by +190 meV when stretched, so its dE/d ln V is 9.56 eV and its dE/dP is −81.3 meV per GPa.", "The integral of the spin density's size, which is 0.31 μB per atom, changes by −0.46% when squeezed and by +0.41% when stretched, so d ln m/d ln V is 0.22.", "The remaining notes are on the crystal's structure and ground state.", "The lowest calculated mixture of competing phases rests on the fitted energy of Cr, with which that metal's compounds are usually off by 0.1 eV for each of its atoms, and seldom by over 0.3. Alloys and other metal-rich compounds of Cr are left out in r²SCAN+U, and one of them might lower the mixture."]}, "run_times": {"this_property": ["r²SCAN+U relaxation in a fixed cell, 9 runs (26 atoms, 120 k-points, spin-polarised): from 89 s (5 steps) to 4.1 min (6 steps) on 16 vCPUs (AMD EPYC), summing to 28 min.", "r²SCAN+U single point with band energies, 3 runs (26 atoms, 120 k-points, spin-polarised): from 40 s (bands at 82 k-points) to 75 s (bands at 83 k-points) on 16 vCPUs (AMD EPYC), summing to 3.0 min.", "Together these used 8.2 vCPU-hours."]}}